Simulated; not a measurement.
{"formula": "Zr2Au2In", "space_group": "P4/mbm", "property": "surface energy and work function", "of": {"face": "(1 0 0)", "termination": "half a plane of In, with Au at 0.97 Å beneath it as cut"}, "method": {"name": "r²SCAN on a slab", "program": "dft", "known_error": "In our r²SCAN tests, work functions were 0.2 eV too low on average and up to 0.7 (37 faces of 16 crystals), and five elements' mean surface energies within 21% of measurement; compounds' are untested."}, "notes": ["The surface stress is rough: in our test on one face of a metal, it went from 0.8 to 1.9 N/m with the mesh and the thickness.", "The cut leaves half of one plane on each side, and a face that ends in a whole plane can have very different values.", "The slab is bare and stoichiometric. A learned potential (PET-OMat) chose its cut and starting positions, from which r²SCAN relaxed it. A reconstruction may have been missed, and no other thickness was tried.", "The values leave out spin–orbit coupling.", "The remaining notes are on the crystal's structure and ground state.", "A real form can lie above another if it is made at high pressure or temperature. DFT can also misrank two forms, as r²SCAN puts rutile above anatase, and hcp Co above bcc."], "structure": {"cell": {"a": 7.482, "c": 3.681}, "sites": [["Zr", "4g", 0.1715, 0.6715, 0], ["Au", "4h", 0.3704, 0.8704, 0.5], ["In", "2b", 0, 0, 0.5]], "relaxed_in": "r²SCAN", "starting_structure": "a calculated one from the Materials Project", "slab": {"atoms": 40, "thickness_A": 15.0, "surface_cell": {"a": 3.68, "b": 14.96, "gamma": 90.0}}}, "values": {"surface_energy_J_per_m2": 1.53, "work_function_eV": 4.54, "tensile_surface_stress_averaged_over_directions_N_per_m": 3.1, "outer_atoms_move_out_from_slab_middle_A": {"In": -0.14}}, "ground_state": {"method": "r²SCAN", "program": "dft", "energy_above_hull_meV_per_atom": 45, "magnetic_order": "none"}, "notes_on_the_results": {"notes": ["The cut breaks 14.5 Zr–Au (2.93 Å), 14.5 Zr–In (3.33 Å), 7.3 Au–In (2.94 Å), 3.6 Au–Au (2.74 Å) and 3.6 Zr–Zr (3.63 Å) bonds per nm², for the two new faces together.", "Another cut of this face gives 1.53 J/m², as the mean of its two sides.", "The remaining notes are on the crystal's structure and ground state.", "The crystal lies 45 meV per atom above another structure of this formula, one from the Materials Project in space group P4_2/mnm."]}, "run_times": {"this_property": ["The learned potential PET-OMat, first guess at the structure, which DFT may not use (10 atoms): 8 s on 4 vCPUs (AMD EPYC).", "The learned potential PET-OMat, screening and relaxations of candidate slabs, 3 runs (at most 112 atoms): from 50 s (1 face) to 4.5 min (10 faces) on 16 vCPUs, summing to 6.5 min.", "r²SCAN relaxation in a fixed cell, 6 runs (cell with vacuum): from 35 s (20 atoms, 50 k-points, 5 steps) to 2.4 min (60 atoms, 20 k-points, 7 steps) on 16 vCPUs, summing to 7.4 min.", "r²SCAN single point, 11 runs: from 20 s (10 atoms, 1,080 k-points) to 2.1 min (60 atoms, 48 k-points, cell with vacuum) on 16 vCPUs (AMD EPYC), summing to 9.8 min.", "Together these used 6.3 vCPU-hours.", "These runs were for 6 cuts of its faces together."]}}